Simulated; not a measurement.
{"film": "Mo3Si", "face": "Mo₃Si(110)", "precursor": "Mo((CH3)3CN)2(N(CH3)2)2", "co_reactants": ["SiH2Cl2"], "about": "A calculated cycle of thermal atomic layer deposition (ALD), in growth on one face of the film itself, so it says nothing of nucleation on another material. Its values are calculated, and use a measurement only where they say so. The precursor and the process may never have been tried, and volatility wasn't calculated. * marks an adsorbed species, (g) a gas and (s) a solid. Formulas show which atoms are joined, and no multiple bonds.", "caveat": "In rev-vdW-DF2's tests of this slab with Cl, CO and an adatom, a finer k-mesh than the energies' moved an energy of adsorption by up to 0.008 eV (0.5%), a wider cell (where the site was the same) by 0.005 eV (0.3%), and more held layers by 0.05 eV (3.1%), where the percentages are of those energies' mean size.", "series": ["Thermal ALD on Mo₃Si(110) with SiH2Cl2, in which the metal's precursor changes", "Thermal ALD on Mo₃Si(110) from Mo((CH3)3CN)2(N(CH3)2)2, in which the co-reactant changes", "Thermal ALD from Mo((CH3)3CN)2(N(CH3)2)2 and SiH2Cl2, in which the film or its face changes"], "conditions": "Mo((CH3)3CN)2(N(CH3)2)2 at 10 Pa for 2 s, then SiH2Cl2 at 100 Pa for 10 s, each followed by 5 s in vacuum.", "method": {"slab": "The slab was cut from the crystal at rev-vdW-DF2's lattice (a = 4.891 Å), and is 6.7 Å thick, with its lowest 44% of atoms held and Si outermost. In rev-vdW-DF2 it had the lowest surface energy of 15 endings of 5 low-index faces that aren't polar, each in its smallest cell, at chemical potentials midway between those of the film's equilibria with its two neighbouring solids.", "dft": "Plane-wave PAW DFT in our DFT code. Each adsorbed fragment and each step was calculated alone on a slab about 11 to 14 Å wide. Learned potentials proposed poses and paths, and rev-vdW-DF2 gave the structures and the adsorbates' harmonic vibrations. r²SCAN+rVV10, optB88-vdW and RPBE are single points on those. optB88-vdW is close kin to rev-vdW-DF2, so their agreement shows little. RPBE has no dispersion, and can leave a molecule unbound on those structures, which acts as a false barrier to its landing, so its kinetics means little for bulky precursors.", "network": "The steps were listed by rule: the loss of each ligand, the scissions of small fragments, chosen transfers of H and of ligands, and the ways to volatile products. A step outside that list may be faster. A metal complex or silane that any of our cycles doses is taken only in the pose in which it lands, even where a step makes it on the face. Some have a form that is lower by 0.2 to about 2 eV, so such a step can be far too slow. A larger ligand breaks down only by the one or two routes that a rough search with the learned potential PET-MAD found easiest, and takes H in one order. That choice matters: for one Ru precursor, adding other cycles' carbon fragments cut the growth 7 to 600 times, and the precursor's own deposition thousands of times.", "rates": "Harmonic transition-state theory, on the adsorbates' own modes less a saddle's lowest, with those under 50 cm⁻¹ raised to that, and ideal gases with their full entropy. There's no tunnelling, and equivalent paths count once. Diffusion and a molecule's landing in its adsorbed state are assumed to have no barrier. An atom joins or leaves a solid, with no barrier, as a bare adatom. On a flat face a lone one usually lies well above the solid, so the last ligand may leave more easily at a real step or island. A metal atom can also do so with one of the face's O, as at a kink, and in a further run with one halogen. Either can give etching, which may or may not be real. Where DFT's layers of a compound film's own elements, or of Al or Zn, gather into islands, atoms also pass straight between those and the solids, which can speed etching as well as growth, though a step's values are a lone adatom's. Other atoms first have to leave theirs.", "simulation": "Our own mean-field rate equations, with 15 sites a nm² and nothing fitted to measurements, ran from the clean face for up to 100 cycles. Residues can go on building up for thousands, so even a growth that isn't marked as still changing may later fall, or stop. By-products never return, one with a metal, Si or B but no C or H leaves no faster than its vapour pressure in that functional allows (where it isn't also a reactant, and the calculated solids and 100 Pa of O2 can make it up; RPBE's is often many powers of ten above the others', and can give false etching), and the face keeps its structure. In a cycle, residues stay on top and block the face, and a solid that their chemical potentials favour is only noted. The precursor was also run by itself, on the steps that all its cycles on this face share, and once more with its metal's carbides, nitrides, oxides and phosphides free to grow and one atomic layer of the film within reach. Any carbon of its own can also become graphite, with no barrier, in a third such run, and in no other. In those three its own O, and its N except on a nitride, are crowded as its other fragments are. No other solid has a surface of its own, so the model can miss the growth of an oxide that ends a real window. The cycles ended sooner only where they repeated exactly, or were very slow to integrate. Any others are marked as still changing if their deposit varied by over 5% plus 0.005 atoms a nm² in the last 30, unless they swing. A swing's mean can depend on the time steps. The metal and each calculated compound of the film's two elements can grow, with no barrier to nucleation or to mixing, though a bare metal atom reaches a compound only through its pure solid, and one atomic layer of the earlier film can react in each cycle, or in the whole of a reactant's run by itself. Many windows rest on that depth. Si or B that nothing takes up stays adsorbed, so its dose limits itself by assumption. Bare foreign adatoms that are under 1e-20 a site name no solid, unless the face also holds islands of them, or bare carbon chains.", "crowding": "A fragment's binding weakens as in DFT's layers of it, or of one with the same two or more atoms other than H, and steeply beyond the densest, which a small cell can make too sharp for a large ligand. Any other, and NH3, is raised by the layer's spreading pressure times its van der Waals footprint, and if it's volatile by at most its binding. Any attraction in DFT's layers is left out, unless single atoms gather into islands. A gas with a calculated vapour pressure counts as volatile above 1e-4 Pa, a sharp switch that can itself start or stop the growth. Only this cycle's own layers lend their curves, so another cycle on this face may crowd the same fragment differently. A molecule that may lie on top of the layer takes almost no room, so one that evaporates slowly can pile up past a layer. A metal complex's saddle is raised as its reactants are, and any other by the mean of its two sides. There are no hydrogen bonds between unlike species, so NH3 and H2O are hindered too much. In 5678 of our rev-vdW-DF2 calculations of a fragment or a saddle in a layer of another, made after this rule was chosen, the mean rise was 0.52 eV, and 0.80 eV by this rule, whose mean error was 0.50 eV (77% of the rises' mean size). 40% of those layers were of O, CO, Cl or F, and 75% on pure metals. A full layer can jam, since a step's products need their whole size in it, which can give a false lack of growth. Growth can be very sensitive to those sizes: making one residue 7% smaller cut one cycle's a hundredfold, and giving fragments that differ only in H their own sizes, in place of one, moved some onsets by over 200 K, in several functionals alike. The model also assumes that H crowds only H, that bare metal atoms crowd only each other, that a co-reactant's own O, N, halogen, Si, B, Al or Zn species crowd only each other (but for O beside a halide or oxide precursor), and that all the rest crowd each other. In DFT's layers those groups do crowd each other. The assumption stands in for a real layer's defects and for reactions on top of it, so the groups' amounts can add up to more than a real face holds. One further run has a single group. Where a layer was calculated in two cells, and its lone fragment binds more strongly in the wider one than in the narrower, that gain is left out, as is any smaller repulsion."}, "checks_against_measurements": ["This model missed our pass mark against published processes (70% of each outcome right, and temperatures within 50 K, better than guessing their median and 75% in order). So did an earlier version, whose cases guided its changes. It ran at its own doses, on flat faces, and is fitted to no case, but wasn't built blind to any. Growth counted, self-limited or not, at any temperature that the paper tried, unless one foreign solid stayed favoured. The figures are rev-vdW-DF2's. Its new cases are too few for a pass. Of 6 processes that grew the metal, it grew it in 3, but all of those are just old cases with one more dose. In 6 that grew an oxide or a nitride, it grew no metal, but nothing else either. For 7 precursors, its temperatures of decomposition were a mean 219 K from the published ones (42% of the absolute temperature; +162 K with its sign), or 120 K (23%; +40 K) if their carbon can become graphite, against 85 K for guessing their median. Many of the published ones are only upper bounds, and one is disputed. On the old cases, which are no test of the changes, it grew the metal in 19 of the 24 that did (RPBE in 4, and rev-vdW-DF2 in 2 if every adsorbate crowds every other), and wrongly in 3 of the 11 that didn't. It was off by 78 K (16%; +58 K) in 18 lowest reported temperatures of growth, against 47 K for guessing, and by 267 K (50%; +255 K) in 8 of decomposition, or 126 K (24%; +37 K) with graphite, against 86 K. Temperatures outside 50 to 650 °C count as those ends, and without graphite 9 of the 15 precursors didn't decompose below 650 °C. Most of the processes that grew the metal burn the ligands of Ru, Rh or Ir, and none confirms the model's growth from a chloride, or of a silicide or an aluminide.", "Against the tabulated enthalpies of 26 whole reactions of 12 precursors (halides, carbonyls and RuO₄), for each molecule of precursor, the mean absolute error was 1.57 eV (47% of the mean size) in rev-vdW-DF2, 1.59 (47%) in r²SCAN+rVV10, 1.94 (57%) in optB88-vdW and 1.76 (52%) in RPBE. Every one was too far uphill in every method, so the methods' spread doesn't show this error. VASP repeated three of them in all but RPBE, and was a further 0.05 to 0.36 eV uphill (2% to 13% of the error). In rev-vdW-DF2, 93 differences between them of over 0.3 eV (5.1 on average) were 15% off, and 95% had the right sign. So rev-vdW-DF2 missed our pass mark (0.5 eV and 15%). For 3 that burn two precursors' ligands, the mean absolute error was 5.53 eV (8.9% of the mean size) in rev-vdW-DF2, 4.46 (7.1%) in r²SCAN+rVV10, 5.67 (9.1%) in optB88-vdW and 4.88 (7.8%) in RPBE. So rev-vdW-DF2 missed our pass mark (the same).", "Against 15 barriers of small molecules on Ru, Rh, Ir and NiAl, derived from measurements (three are those of functionals that match molecular beams, one of them RPBE), the mean absolute error was 0.41 eV (46% of the mean size) in rev-vdW-DF2, 0.50 (55%) in r²SCAN+rVV10, 0.35 (39%) in optB88-vdW and 0.16 (18%) in RPBE. On average rev-vdW-DF2 put the 7 from the gas 0.56 eV (77%) too low, the 5 splittings on the surface 0.29 eV (31%) too low and the 3 recombinations 0.28 eV (22%) too high. In rev-vdW-DF2, 29 differences between them of over 0.2 eV (0.87 on average) were 58% off, and 86% had the right sign. So rev-vdW-DF2 missed our pass mark (0.2 eV and 25%, with differences under 50% off and 85% right in sign). RPBE met it. Trends between faces are barely tested. No measured case had a halogen, a precursor or a large ligand, or was on Mo or a silicide.", "Against 9 binding energies of H, O and small molecules on Ru, Rh and Ir, derived from measurements, the mean absolute error was 0.33 eV (29% of the mean size) in rev-vdW-DF2, 0.49 (43%) in r²SCAN+rVV10, 0.33 (29%) in optB88-vdW and 0.29 (25%) in RPBE. In rev-vdW-DF2, all of them were too strong. RPBE's error is mostly that of NH₃ and two alkanes, which it binds too weakly or not at all. In rev-vdW-DF2, 7 differences between them of over 0.2 eV (0.61 on average) were 25% off, and 100% had the right sign. So rev-vdW-DF2 missed our pass mark (0.2 eV and 25%, with differences under 50% off and 85% right in sign). Trends between faces are barely tested. No measured case had a halogen, a precursor or a large ligand, or was on Mo or a compound."], "this_network": {"fragments": 102, "steps": {"with a saddle": 152, "with no saddle on their lowest proposed path": 1, "with an estimated top": 1, "dropped, since a fragment of theirs falls apart by itself": 1}, "layers": 19}, "how_steps_are_given": "Each functional's list is the reaction energy and the barrier (electronic, in eV), and log10 of the rate constant per second at 200, 300 and 400 °C. All are for the bare face, and count from reactants that lie apart, so crowding changes them. A rate is the constant times each reactant's coverage, and a landing's is for one site at its dose's pressure. The bonds and the prefactor are rev-vdW-DF2's, and the prefactor goes with the electronic barrier at 300 °C. The lists of fastest steps rank only scissions, chosen transfers and desorption, and not additions or most other reverse steps, which may be faster.", "cycle": {"simulation": "rev-vdW-DF2's at 275 °C", "outcome": "self-limited growth, off the film's composition, with solid Si3N4 favoured; the precursor by itself deposits more if its residues can form MoN", "its last cycle's balance for each Mo atom, to two figures, without traces but with side reactions, which an endless supply of gas can make huge": "Mo((CH3)3CN)2(N(CH3)2)2(g) + 17000 SiH2Cl2(g) → MoSi2(s) + 0.082 SiCl4(g) + 2 CH3C(CH2)CH3(g) + 3.4 SiHCl3(g) + 1.1 CH3NCH2(g) + 17000 SiCl2(g) + 0.067 SiH3Cl(g) + 1.7 HCN(g) + 17000 H2(g) + 0.57 N2(g) + 0.48 HCl(g)", "route": "One closed route along that cycle's net flows, for one unit of MoSi2. Others run beside it, so its net reaction needn't be the balance.", "net": {"reaction": "Mo((CH3)3CN)2(N(CH3)2)2(g) + 6 SiH2Cl2(g) → MoSi2(s) + 2 CH3C(CH2)CH3(g) + 4 SiHCl3(g) + 2 CH3NCH2(g) + 6 H2(g) + N2(g)", "electronic energy, and free energy at 200, 300 and 400 °C with each gas at 1 bar, in eV": {"rev-vdW-DF2": [2.02, -3.76, -4.77, -5.8], "r²SCAN+rVV10": [2.37, -3.41, -4.42, -5.45], "optB88-vdW": [2.57, -3.21, -4.22, -5.25], "RPBE": [1.2, -4.58, -5.59, -6.62]}, "agreement": "The functionals agree on the sign at 300 °C, where they differ by up to 1.37 eV, or 29% of its mean size.", "by_other_methods": {"about": "Enthalpy at 298 K, partly from measurement. The gases and the solid's free atoms are in each method, in Gaussians, with rev-vdW-DF2's vibrations. The atoms condense by their elements' measured enthalpies of sublimation (CRC Handbook, 2000), and a compound forms from its elements in rev-vdW-DF2. It has no spin–orbit coupling, whose lowering of a heavy atom would put deposition further downhill. No rate or simulation uses it. Against the tabulated enthalpies of 12 reductions of gaseous halides and oxides by H₂, the mean absolute error was 0.46 eV (20% of the mean size) in ωB97M-V, 0.55 (23%) in ωB97M(2) and 0.35 (15%) in CCSD(T). So ωB97M-V missed our pass mark (0.5 eV and 15%). On the 26 reactions by which the slabs' methods were checked, the mean absolute error was 0.72 eV (21% of the mean size) in ωB97M-V, 0.85 (25%) in ωB97M(2) and 0.32 (9.4%) in CCSD(T). On the 3 that burn ligands, the mean absolute error was 1.68 eV (2.7% of the mean size) in ωB97M-V, 1.68 (2.7%) in ωB97M(2) and 0.32 (2.1%) in CCSD(T) (on the 1 that gave a value). No scored case had Rh or Ir.", "enthalpy_at_25_°C_eV": {"ωB97M-V": -0.22, "ωB97M(2)": 0.65}}}, "doses": [{"dose": "Mo((CH3)3CN)2(N(CH3)2)2", "sum": "Mo((CH3)3CN)2(N(CH3)2)2(g) + 2 Si* → MoSi2(s) + 2 CH3C(CH2)CH3(g) + 2 CH3NCH2(g) + 2 H2(g) + N2(g)", "steps": [{"step": "Mo((CH3)3CN)2(N(CH3)2)2(g) → Mo((CH3)3CN)2(N(CH3)2)2*", "rev-vdW-DF2": [-3.22, 0.0, 3.7, 3.6, 3.6], "r²SCAN+rVV10": [-3.54, 0.0, 3.7, 3.6, 3.6], "optB88-vdW": [-3.31, 0.0, 3.7, 3.6, 3.6], "RPBE": [0.46, 0.46, -12.9, -11.8, -11.1]}, {"step": "Mo((CH3)3CN)2(N(CH3)2)2* → Mo((CH3)3CN)2(N(CH3)2)* + N(CH3)2*", "rev-vdW-DF2": [-0.65, 4.1, 5.8, 6.9], "r²SCAN+rVV10": [-0.68, 1.03, 2.2, 4.1, 5.5], "optB88-vdW": [-0.58, 0.79, 4.8, 6.3, 7.3], "RPBE": [-1.28, 0.41, 8.8, 9.6, 10.1], "log10_prefactor": 13.2}, {"step": "Mo((CH3)3CN)2(N(CH3)2)* → Mo((CH3)3CN)2* + N(CH3)2*", "rev-vdW-DF2": [-0.57, 0.49, 7.8, 8.6, 9.2], "r²SCAN+rVV10": [-0.5, 0.5, 7.6, 8.5, 9.1], "optB88-vdW": [-0.53, 0.55, 7.1, 8.1, 8.8], "RPBE": [-0.55, 0.84, 4.0, 5.5, 6.6], "log10_prefactor": 12.9}, {"step": "Mo((CH3)3CN)2* → Mo(CH3C(CH2)(CH3)N)((CH3)3CN)* + H*", "rev-vdW-DF2": [0.49, 0.99, 3.2, 4.8, 6.0], "r²SCAN+rVV10": [0.48, 1.06, 2.5, 4.2, 5.5], "optB88-vdW": [0.67, 1.11, 2.0, 3.8, 5.1], "RPBE": [0.77, 1.13, 1.8, 3.6, 4.9], "log10_prefactor": 13.6}, {"step": "Mo(CH3C(CH2)(CH3)N)((CH3)3CN)* → Mo((CH3)3CN)* + CH3C(CH2)(CH3)N*", "rev-vdW-DF2": [0.03, 0.96, 3.1, 4.9, 6.2], "r²SCAN+rVV10": [0.0, 1.02, 2.4, 4.3, 5.7], "optB88-vdW": [0.05, 0.92, 3.5, 5.3, 6.5], "RPBE": [0.24, 0.92, 3.5, 5.3, 6.5], "log10_prefactor": 13.3}, {"step": "Mo((CH3)3CN)* → Mo(CH3C(CH2)(CH3)N)* + H*", "rev-vdW-DF2": [0.54, 0.83, 5.3, 6.7, 7.6], "r²SCAN+rVV10": [0.55, 0.92, 4.4, 5.9, 6.9], "optB88-vdW": [0.66, 0.88, 4.8, 6.2, 7.2], "RPBE": [0.84, 4.2, 5.6, 6.6], "log10_prefactor": 13.9}, {"step": "Mo(CH3C(CH2)(CH3)N)* → Mo* + CH3C(CH2)(CH3)N*", "rev-vdW-DF2": [0.16, 0.8, 4.2, 5.8, 6.9], "r²SCAN+rVV10": [0.3, 0.94, 2.7, 4.5, 5.8], "optB88-vdW": [0.12, 0.72, 5.0, 6.4, 7.4], "RPBE": [0.05, 0.74, 4.9, 6.3, 7.3], "log10_prefactor": 12.8}, {"step": "CH3C(CH2)(CH3)N* → CH3C(CH2)CH3* + N*", "times": "2", "rev-vdW-DF2": [1.01, 1.09, 2.9, 4.9, 6.3], "r²SCAN+rVV10": [1.1, 1.17, 2.0, 4.2, 5.7], "optB88-vdW": [0.9, 1.02, 3.6, 5.5, 6.8], "RPBE": [0.75, 0.87, 5.3, 6.9, 8.0], "log10_prefactor": 14.5}, {"step": "CH3C(CH2)CH3* → CH3C(CH2)CH3(g)", "times": "2", "rev-vdW-DF2": [0.59, 0.59, 10.5, 11.4, 12.1], "r²SCAN+rVV10": [0.65, 0.65, 9.9, 10.9, 11.6], "optB88-vdW": [0.66, 0.66, 9.9, 10.9, 11.6], "RPBE": [-0.22, 0.0, 13.0, 13.1, 13.1], "log10_prefactor": 16.7}, {"step": "N(CH3)2* → CH3NCH2* + H*", "times": "2", "rev-vdW-DF2": [0.37, 0.94, 4.1, 5.6, 6.6], "r²SCAN+rVV10": [0.41, 1.01, 3.3, 5.0, 6.1], "optB88-vdW": [0.44, 1.02, 3.2, 4.9, 6.1], "RPBE": [0.55, 1.06, 2.8, 4.6, 5.8], "log10_prefactor": 13.9}, {"step": "CH3NCH2* → CH3NCH2(g)", "times": "2", "rev-vdW-DF2": [1.68, 1.68, 1.1, 4.0, 6.1], "r²SCAN+rVV10": [1.74, 1.74, 0.4, 3.5, 5.6], "optB88-vdW": [1.66, 1.66, 1.2, 4.1, 6.2], "RPBE": [0.68, 0.68, 11.7, 12.8, 13.1], "log10_prefactor": 18.8}, {"step": "2 H* → H2*", "times": "2", "rev-vdW-DF2": [-0.2, 0.04, 13.0, 13.1, 13.1], "r²SCAN+rVV10": [-0.16, 0.1, 13.0, 13.1, 13.1], "optB88-vdW": [-0.27, 0.0, 13.0, 13.1, 13.1], "RPBE": [-0.3, 0.0, 13.0, 13.1, 13.1], "log10_prefactor": 13.4}, {"step": "H2* → H2(g)", "times": "2", "rev-vdW-DF2": [0.38, 0.38, 11.6, 12.2, 12.5], "r²SCAN+rVV10": [0.45, 0.45, 10.9, 11.5, 12.0], "optB88-vdW": [0.32, 0.32, 12.2, 12.6, 12.9], "RPBE": [0.16, 0.16, 13.0, 13.1, 13.1], "log10_prefactor": 15.5}, {"step": "2 N* → N2*", "rev-vdW-DF2": [0.1, 1.23, -0.1, 2.2, 3.8], "r²SCAN+rVV10": [0.01, 1.28, -0.7, 1.7, 3.4], "optB88-vdW": [0.12, 1.29, -0.7, 1.7, 3.4], "RPBE": [-0.29, 1.35, -1.4, 1.1, 2.9], "log10_prefactor": 13.0}, {"step": "N2* → N2(g)", "rev-vdW-DF2": [0.64, 0.64, 9.3, 10.3, 11.0], "r²SCAN+rVV10": [0.63, 0.63, 9.4, 10.4, 11.1], "optB88-vdW": [0.64, 0.64, 9.3, 10.3, 11.0], "RPBE": [0.2, 0.2, 13.0, 13.1, 13.1], "log10_prefactor": 15.9}, {"step": "Mo* → Mo(s)", "reaction_energy_eV": {"rev-vdW-DF2": -1.19, "r²SCAN+rVV10": -1.27, "optB88-vdW": -1.19, "RPBE": -1.09}}, {"step": "1/2 Mo(s) + Si* → 1/2 MoSi2(s)", "times": "2", "reaction_energy_eV": {"rev-vdW-DF2": -0.33, "r²SCAN+rVV10": -0.4, "optB88-vdW": -0.3, "RPBE": -0.4}}]}, {"dose": "SiH2Cl2", "sum": "6 SiH2Cl2(g) → 4 SiHCl3(g) + 4 H2(g) + 2 Si*", "steps": [{"step": "SiH2Cl2(g) → SiH2Cl2*", "times": "6", "rev-vdW-DF2": [-1.57, 0.0, 4.9, 4.9, 4.8], "r²SCAN+rVV10": [-1.67, 0.0, 4.9, 4.9, 4.8], "optB88-vdW": [-1.44, 0.0, 4.9, 4.9, 4.8], "RPBE": [-0.77, 0.0, 4.9, 4.9, 4.8]}, {"step": "SiH2Cl2* → SiHCl2* + H*", "times": "6", "rev-vdW-DF2": [0.22, 0.22, 10.9, 11.4, 11.7], "r²SCAN+rVV10": [0.29, 0.29, 10.2, 10.7, 11.2], "optB88-vdW": [0.22, 0.22, 10.9, 11.3, 11.7], "RPBE": [0.24, 0.24, 10.7, 11.2, 11.6], "log10_prefactor": 13.3}, {"step": "SiHCl2* → SiHCl* + Cl*", "times": "2", "rev-vdW-DF2": [-0.02, 0.18, 10.6, 10.9, 11.2], "r²SCAN+rVV10": [-0.05, 0.18, 10.6, 10.9, 11.2], "optB88-vdW": [0.02, 0.21, 10.3, 10.7, 10.9], "RPBE": [0.07, 0.21, 10.3, 10.6, 10.9], "log10_prefactor": 12.5}, {"step": "SiHCl2* → SiCl2* + H*", "times": "4", "rev-vdW-DF2": [0.18, 0.4, 9.1, 9.8, 10.3], "r²SCAN+rVV10": [0.17, 0.36, 9.6, 10.2, 10.7], "optB88-vdW": [0.24, 0.45, 8.6, 9.4, 9.9], "RPBE": [0.36, 0.54, 7.7, 8.7, 9.3], "log10_prefactor": 13.4}, {"step": "SiHCl* → SiCl* + H*", "times": "2", "rev-vdW-DF2": [0.21, 0.21, 10.8, 11.3, 11.6], "r²SCAN+rVV10": [0.2, 0.2, 11.0, 11.4, 11.7], "optB88-vdW": [0.26, 0.26, 10.3, 10.8, 11.2], "RPBE": [0.26, 0.26, 10.3, 10.8, 11.2], "log10_prefactor": 13.1}, {"step": "SiCl* → Cl* + Si*", "times": "2", "rev-vdW-DF2": [-0.14, 0.24, 10.0, 10.4, 10.7], "r²SCAN+rVV10": [-0.07, 0.36, 8.7, 9.3, 9.8], "optB88-vdW": [-0.07, 0.27, 9.6, 10.1, 10.5], "RPBE": [0.12, 0.39, 8.4, 9.1, 9.6], "log10_prefactor": 12.5}, {"step": "SiCl2* + Cl* → SiCl3*", "times": "4", "rev-vdW-DF2": [-0.09, 0.25, 10.3, 10.8, 11.1], "r²SCAN+rVV10": [-0.09, 0.33, 9.4, 10.0, 10.5], "optB88-vdW": [-0.14, 0.22, 10.6, 11.0, 11.3], "RPBE": [-0.15, 0.29, 9.8, 10.4, 10.8], "log10_prefactor": 12.9}, {"step": "SiCl3* + H* → SiHCl3*", "times": "4", "rev-vdW-DF2": [0.91, 0.91, 3.1, 4.9, 6.1], "r²SCAN+rVV10": [0.84, 0.84, 4.0, 5.5, 6.7], "optB88-vdW": [0.79, 0.81, 4.1, 5.7, 6.8], "RPBE": [0.56, 0.65, 5.9, 7.2, 8.0], "log10_prefactor": 12.9}, {"step": "SiHCl3* → SiHCl3(g)", "times": "4", "rev-vdW-DF2": [0.49, 0.49, 11.2, 12.0, 12.5], "r²SCAN+rVV10": [0.52, 0.52, 10.9, 11.7, 12.2], "optB88-vdW": [0.56, 0.56, 10.5, 11.3, 11.9], "RPBE": [-0.21, 0.0, 13.0, 13.1, 13.1], "log10_prefactor": 16.2}, {"step": "2 H* → H2*", "times": "4", "values": "as above"}, {"step": "H2* → H2(g)", "times": "4", "values": "as above"}]}]}, "competing_reactions": {"fastest_steps_of_each_reactant_and_ligand": {"Mo((CH3)3CN)2(N(CH3)2)2*": [{"step": "Mo((CH3)3CN)2(N(CH3)2)2* → Mo((CH3)3CN)2(CH3NCH2)(N(CH3)2)* + H*", "rev-vdW-DF2": [0.41, 0.92, 4.3, 5.9, 6.9], "r²SCAN+rVV10": [0.53, 1.04, 3.0, 4.7, 6.0], "optB88-vdW": [0.48, 0.99, 3.5, 5.2, 6.4], "RPBE": [0.16, 0.63, 7.3, 8.3, 9.1], "log10_prefactor": 13.9}, {"step": "Mo((CH3)3CN)2(N(CH3)2)2* → Mo((CH3)3CN)2(N(CH3)2)* + N(CH3)2*", "values": "as above"}, {"step": "Mo((CH3)3CN)2(N(CH3)2)2* + H* → Mo((CH3)3CN)2(N(CH3)2)* + HN(CH3)2*", "rev-vdW-DF2": [-0.86, 1.26, 1.4, 3.7, 5.3], "r²SCAN+rVV10": [-0.92, 1.41, -0.2, 2.4, 4.2], "optB88-vdW": [-0.86, 1.3, 1.0, 3.3, 5.0], "RPBE": [-1.69, 0.8, 6.3, 7.7, 8.8], "log10_prefactor": 14.8}, {"step": "Mo((CH3)3CN)2(N(CH3)2)2* → Mo((CH3)3CN)2(N(CH3)2)2(g)", "rev-vdW-DF2": [3.22, 3.22, -9.7, -3.8, 0.3], "r²SCAN+rVV10": [3.54, 3.54, -13.0, -6.6, -2.1], "optB88-vdW": [3.31, 3.31, -10.6, -4.6, -0.4], "RPBE": [-0.46, 0.0, 13.0, 13.1, 13.1], "log10_prefactor": 24.5}], "SiH2Cl2*": [{"step": "SiH2Cl2* → SiHCl2* + H*", "values": "as above"}, {"step": "SiH2Cl2* → SiH2Cl* + Cl*", "rev-vdW-DF2": [0.11, 0.31, 9.3, 9.9, 10.3], "r²SCAN+rVV10": [0.23, 0.32, 9.3, 9.8, 10.3], "optB88-vdW": [0.04, 0.33, 9.1, 9.7, 10.1], "RPBE": [0.17, 0.35, 9.0, 9.6, 10.0], "log10_prefactor": 12.6}, {"step": "SiH2Cl2* → SiH2Cl2(g)", "rev-vdW-DF2": [1.57, 1.57, 0.8, 3.6, 5.5], "r²SCAN+rVV10": [1.67, 1.67, -0.3, 2.7, 4.8], "optB88-vdW": [1.44, 1.44, 2.1, 4.7, 6.5], "RPBE": [0.77, 0.77, 9.3, 10.6, 11.5], "log10_prefactor": 17.3}], "(CH3)3CN*": [{"step": "(CH3)3CN* → CH3C(CH2)(CH3)N* + H*", "rev-vdW-DF2": [0.27, 1.34, -0.4, 1.8, 3.4], "r²SCAN+rVV10": [0.25, 1.39, -1.0, 1.4, 3.0], "optB88-vdW": [0.37, 1.42, -1.3, 1.1, 2.8], "RPBE": [0.46, 1.47, -1.8, 0.7, 2.4], "log10_prefactor": 13.6}], "N(CH3)2*": [{"step": "N(CH3)2* → CH3NCH2* + H*", "values": "as above"}]}, "the_precursor_alone": {"about": "One dose and purge of the precursor on the clean face at 400 °C, in rev-vdW-DF2's simulation.", "gases_given_off_less_taken_up_per_nm2": {"H2(g)": 290, "CH3C(CH2)CH3(g)": 190, "HCN(g)": 140, "CH3NCH2(g)": 120, "Mo((CH3)3CN)2(N(CH3)2)2(g)": -94, "N2(g)": 59, "CH3CCH(g)": 0.0078}, "left_on_each_nm2": {"C2*": 1.5, "N*": 0.71, "C*": 0.075}, "one_of_its_routes": "Mo((CH3)3CN)2(N(CH3)2)2(g) → Mo(s) + 2 CH3C(CH2)CH3(g) + 2 CH3NCH2(g) + 2 H2(g) + N2(g)", "steps": [{"step": "Mo((CH3)3CN)2(N(CH3)2)2(g) → Mo((CH3)3CN)2(N(CH3)2)2*", "values": "as above"}, {"step": "Mo((CH3)3CN)2(N(CH3)2)2* → Mo((CH3)3CN)2(CH3NCH2)(N(CH3)2)* + H*", "values": "as above"}, {"step": "Mo((CH3)3CN)2(CH3NCH2)(N(CH3)2)* → Mo((CH3)3CN)2(N(CH3)2)* + CH3NCH2*", "rev-vdW-DF2": [-0.69, 0.36, 9.4, 10.1, 10.5], "r²SCAN+rVV10": [-0.8, 0.38, 9.2, 9.9, 10.4], "optB88-vdW": [-0.61, 0.37, 9.4, 10.0, 10.5], "RPBE": [-0.89, 0.3, 10.1, 10.7, 11.0], "log10_prefactor": 13.3}, {"step": "Mo((CH3)3CN)2(N(CH3)2)* → Mo((CH3)3CN)2* + N(CH3)2*", "values": "as above"}, {"step": "Mo((CH3)3CN)2* → Mo(CH3C(CH2)(CH3)N)((CH3)3CN)* + H*", "values": "as above"}, {"step": "Mo(CH3C(CH2)(CH3)N)((CH3)3CN)* → Mo((CH3)3CN)* + CH3C(CH2)(CH3)N*", "values": "as above"}, {"step": "Mo((CH3)3CN)* → Mo(CH3C(CH2)(CH3)N)* + H*", "values": "as above"}, {"step": "Mo(CH3C(CH2)(CH3)N)* → Mo* + CH3C(CH2)(CH3)N*", "values": "as above"}, {"step": "CH3C(CH2)(CH3)N* → CH3C(CH2)CH3* + N*", "times": "2", "values": "as above"}, {"step": "CH3C(CH2)CH3* → CH3C(CH2)CH3(g)", "times": "2", "values": "as above"}, {"step": "N(CH3)2* → CH3NCH2* + H*", "values": "as above"}, {"step": "CH3NCH2* → CH3NCH2(g)", "times": "2", "values": "as above"}, {"step": "2 H* → H2*", "times": "2", "values": "as above"}, {"step": "H2* → H2(g)", "times": "2", "values": "as above"}, {"step": "2 N* → N2*", "values": "as above"}, {"step": "N2* → N2(g)", "values": "as above"}, {"step": "Mo* → Mo(s)", "values": "as above"}]}, "by_thermodynamics": {"about": "Each reactant's most favourable overall reaction by itself or with the film, whatever its rate, among the calculated solids and this network's gases, by rev-vdW-DF2's free energy at 300 °C.", "Mo((CH3)3CN)2(N(CH3)2)2": {"reaction": "27/2 Mo3Si(s) + Mo((CH3)3CN)2(N(CH3)2)2(g) → 7/2 Mo5Si3(s) + Si3N4(s) + 12 Mo2C(s) + 15 H2(g)", "electronic energy, and free energy at 200, 300 and 400 °C with each gas at 1 bar, in eV": {"rev-vdW-DF2": [-3.85, -14.81, -16.38, -17.98], "r²SCAN+rVV10": [-1.85, -12.81, -14.37, -15.98], "optB88-vdW": [-4.35, -15.3, -16.87, -18.48], "RPBE": [0.75, -10.21, -11.78, -13.39]}, "agreement": "The functionals agree on the sign at 300 °C, where they differ by up to 5.09 eV, or 34% of its mean size."}, "SiH2Cl2": {"reaction": "5/8 Mo3Si(s) + SiH2Cl2(g) → 3/8 Mo5Si3(s) + 1/2 SiCl4(g) + H2(g)", "electronic energy, and free energy at 200, 300 and 400 °C with each gas at 1 bar, in eV": {"rev-vdW-DF2": [-0.46, -0.65, -0.68, -0.71], "r²SCAN+rVV10": [-0.47, -0.66, -0.69, -0.73], "optB88-vdW": [-0.36, -0.55, -0.58, -0.62], "RPBE": [-0.33, -0.52, -0.55, -0.58]}, "agreement": "The functionals agree on the sign at 300 °C, where they differ by up to 0.14 eV, or 22% of its mean size."}}, "decomposition_in_the_gas": {"method": "Single points in Gaussian bases in our DFT code, on PBE0-D3(BJ) structures, for the single steps that a search with the learned potential OrbMol-v2 found likeliest. Saddles have transition-state theory's rates, and bonds that break without one a ceiling, from rejoining at every collision. The rates are for 10 Pa of the vapour in 100 Pa of N2, and are forward ones alone, so less is lost where the products rejoin. Surfaces, chains and routes of several steps aren't counted, and can be far faster. Against 5 measured rates of silanes' and aluminium alkyls' eliminations at high pressure, the rates were off by a mean factor of 18.1 in ωB97M-V, 19.8 in PBE0-D3(BJ) and 86.0 in r²SCAN-D4. As free-energy barriers, in ωB97M-V, 8 differences between them of over 0.2 eV (0.68 on average) were 29% off, and 100% had the right sign. So ωB97M-V missed our pass mark (tenfold, with differences under 50% off and 85% right in sign). No transition metal's rate was checked, nor the slowing at low pressure. These rates aren't in the simulation.", "Mo((CH3)3CN)2(N(CH3)2)2": {"fastest_at_400_°C": "Mo((CH3)3CN)2(N(CH3)2)2 → Mo(CH3C(CH3)N)((CH3)3CN)(N(CH3)2)2 + CH3", "log10 of a ceiling on the calculated channels' forward rate per second at 200, 300 and 400 °C": {"ωB97M-V": [-6.4, -2.9, 0.1], "PBE0-D3(BJ)": [-5.2, -2.0, 0.5], "r²SCAN-D4": [-5.2, -1.6, 1.5], "ωB97M(2)": [-6.3, -3.0, -0.6]}}, "SiH2Cl2": {"fastest_at_400_°C": "SiH2Cl2 → SiHCl + HCl", "log10 of the calculated channels' forward rate per second at 200, 300 and 400 °C": {"ωB97M-V": [-18.9, -13.3, -9.4], "PBE0-D3(BJ)": [-17.4, -12.1, -8.4], "r²SCAN-D4": [-18.2, -12.7, -8.9], "ωB97M(2)": [-19.7, -14.0, -10.0], "CCSD(T)": [-19.3, -13.6, -9.7]}}}}, "simulated_growth": {"about": "Simulated every 25 °C. Growth is the metal's atoms a nm² in the last cycle, and counts from 0.15. It's unlimited, as in chemical vapour deposition, if it's over 30 or if a dose of the precursor by itself still deposits over a quarter as much after 200 to 1,900 s of it, on the shared steps, which lack any traps or routes that this cycle's add. That deposit may then still be changing, by tenfold or more. What one reactant deposits otherwise is named at about that share, and etching is a net loss of the metal. Such rates assume an endless supply of gas. Self-limited growth needn't be saturated, since the cycle may clear the residues that stop a reactant by itself. A window is where growth is self-limited, the metal's share of the deposit is within 9 at.% of the film's, the precursor doesn't go on depositing with its residues, and no foreign solid is named. One is named only if it's favoured at the end of every dose (in unlimited growth, of the precursor's), among the elements and the incomplete set of compounds, nearly all binary, that were calculated. The face also has to hold over one atom a nm² of each of its foreign elements, even if only in whole ligands, so a solid may be favoured within a window too. Of several, the one that gains most for each of its atoms is named, though another may be more stable. All four functionals put every checked deposition from a halide, a carbonyl or RuO4 too far uphill, by about half of its enthalpy's mean size, so a lack of growth, or etching, may be false even where they agree.", "doubt": "Any metal from the precursor by itself grows at this compound face's rates, though it would soon cover the face, so such growth may be false. The precursor's carbon has no sink in the model's main runs, so any that stays shuts the face, and limits the growth by assumption. A lack of deposition by the precursor alone, or a window's upper end, is therefore no sign that it's stable. In the other limit, if its carbon can also become graphite with no barrier, which may be too easy, the precursor alone first goes on depositing at 250 °C in rev-vdW-DF2. Only bare C atoms and chains become graphite, so any other fragments can jam the face, and delay that by over 100 K. Near or below the simulated amounts of N*, DFT's layers rebuild the face or react, so their saturation is unsure, and a real face may go on reacting.", "rev-vdW-DF2": {"outcomes": {"50 to 225 °C": "no growth of Mo3Si, with solid Si3N4 favoured", "250 °C": "self-limited growth, off the film's composition, with solid Si3N4 favoured", "325 to 425 °C": "unlimited growth, off the film's composition, with solid C favoured; the precursor by itself deposits more if its residues can form MoN", "450 to 650 °C": "unlimited growth, off the film's composition, with solid C favoured; the precursor by itself deposits more if its residues can form MoC"}, "°C": [100, 150, 200, 250, 300, 350, 400], "Mo in a cycle": [0, 0, 0.0082, 0.37, 3.6, 8.1, 88], "Si in a cycle": [0, 0.0092, 0.016, 0.73, 7.2, 16, 180], "Mo from the precursor alone, with no sink for its carbon": [0.03, 0, 0, 0.087, 0.64, 5.3, 88], "the same if its residues can form solids": [0.019, 0, 0, 0.0056, 1.9, 18, 150], "Mo from the precursor alone, if its residues can form solids, and its carbon graphite, with no barrier": [0.024, 0, 0, 0.22, 4.8, 51, 450], "still_changing_in_the_last_cycle": "75 and 225 °C", "earlier_cycles_that_did_grow_where_the_last_doesn't,_if_ten_or_more": {"200 °C": 10}, "C left in broken ligands by its first dose": [3.0, 4.0, 3.4, 5.2, 6.1, 5.1, 3.0], "at_225_°C_where_the_cycles_give_no_growth": {"left_on_each_nm2": {"N*": 17, "Si*": 13}, "most_limiting_step": "2 N* → N2*, in the dose and purge of SiH2Cl2. Its barrier on the bare face is 1.23 eV. Made ten times faster both ways, it raises the growth a few cycles later from 0.065 to 0.51, the most of 38 tried that pile up no residue. Over the last 20 of 200 more cycles the mean growth is 0.51 with that haste, and 0.059 without."}}, "r²SCAN+rVV10": {"outcomes": {"50 to 325 °C": "no growth of Mo3Si, with solid Si3N4 favoured", "400 °C": "unlimited growth, off the film's composition, with solid Si3N4 favoured; the precursor by itself deposits more if its residues can form MoN", "425 to 450 °C": "unlimited growth, off the film's composition, with solid C favoured; the precursor by itself deposits more if its residues can form MoN", "475 to 500 °C": "unlimited growth, off the film's composition, with solid Si3N4 favoured; the precursor by itself deposits more if its residues can form MoN", "525 to 550 °C": "unlimited growth, off the film's composition, with solid C favoured; the precursor by itself deposits more if its residues can form MoN", "575 to 650 °C": "unlimited growth, off the film's composition, with solid C favoured; the precursor by itself deposits more if its residues can form MoC"}, "°C": [100, 150, 200, 250, 300, 350, 400], "Mo in a cycle": [0.0097, 0, 0, 0.0085, 0.028, 0.74, 3.8], "Si in a cycle": [0.019, 0, 0, 0.017, 0.056, 1.5, 7.6], "Mo from the precursor alone, with no sink for its carbon": [0.026, 0, 0, 0, 0, 0.18, 1.1], "the same if its residues can form solids": [0.027, 0, 0, 0, 0, 0.33, 2.8], "Mo from the precursor alone, if its residues can form solids, and its carbon graphite, with no barrier": [0.027, 0, 0, 0, 0, 0.4, 5.1], "still_changing_in_the_last_cycle": "100 and 275 °C", "earlier_cycles_that_did_grow_where_the_last_doesn't,_if_ten_or_more": {"300 °C": 20, "325 °C": 17}, "C left in broken ligands by its first dose": [6.0, 1.4, 1.2, 2.8, 4.7, 5.9, 6.3], "at_325_°C_where_the_cycles_give_no_growth": {"left_on_each_nm2": {"N*": 17, "Si*": 11, "SiCl*": 0.15}, "most_limiting_step": "2 N* → N2*, in the dose and purge of SiH2Cl2. Its barrier on the bare face is 1.28 eV. Made ten times faster both ways, it raises the growth a few cycles later from 0.15 to 1.3, the most of 37 tried that pile up no residue. Over the last 20 of 200 more cycles the mean growth is 1.3 with that haste, and 0.15 without."}}, "optB88-vdW": {"outcomes": {"50 to 250 °C": "no growth of Mo3Si, with solid Si3N4 favoured", "275 °C": "unlimited growth, off the film's composition, with solid Si3N4 favoured", "300 to 500 °C": "unlimited growth, off the film's composition, with solid Si3N4 favoured; the precursor by itself deposits more if its residues can form MoN", "525 to 575 °C": "unlimited growth, off the film's composition, with solid C favoured; the precursor by itself deposits more if its residues can form MoN", "600 to 650 °C": "unlimited growth, off the film's composition, with solid C favoured"}, "°C": [100, 150, 200, 250, 300, 350, 400], "Mo in a cycle": [0, 0, 0, 0.03, 0.74, 5.6, 23], "Si in a cycle": [0.0087, 0, 0, 0.06, 1.5, 11, 46], "Mo from the precursor alone, with no sink for its carbon": [0.022, 0, 0, 0.0095, 0.26, 2.7, 22], "the same if its residues can form solids": [0.019, 0, 0, 0, 0.51, 5.6, 41], "Mo from the precursor alone, if its residues can form solids, and its carbon graphite, with no barrier": [0.026, 0, 0, 0.021, 0.53, 8.1, 57], "still_changing_in_the_last_cycle": "100 °C", "C left in broken ligands by its first dose": [0.86, 2.9, 0.43, 1.2, 2.9, 3.9, 1.0], "at_250_°C_where_the_cycles_give_no_growth": {"left_on_each_nm2": {"N*": 18, "Si*": 11}, "most_limiting_step": "2 N* → N2*, in the dose and purge of SiH2Cl2. Its barrier on the bare face is 1.29 eV. Made ten times faster both ways, it raises the growth a few cycles later from 0.03 to 0.24, the most of 39 tried that pile up no residue. Over the last 20 of 200 more cycles the mean growth is 0.24 with that haste, and 0.03 without."}}, "RPBE": {"outcomes": {"50 to 650 °C": "no growth of Mo3Si"}, "°C": [100, 150, 200, 250, 300, 350, 400], "Mo in a cycle": [0, 0, 0, 0, 0, 0, 0], "Si in a cycle": [0, 0, 0, 0, 0, 0, 0], "Mo from the precursor alone, with no sink for its carbon": [0, 0, 0, 0, 0, 0, 0], "Mo from the precursor alone, if its residues can form solids, and its carbon graphite, with no barrier": [0, 0, 0, 0, 0, 0, 0], "C left in broken ligands by its first dose": [0, 0, 0, 0, 0, 0, 0], "at_400_°C_where_the_cycles_give_no_growth": {"left_on_each_nm2": {"Si*": 7.8}}}, "rev-vdW-DF2, if every adsorbate crowds every other": {"50 to 225 °C": "no growth of Mo3Si, with solid Si3N4 favoured", "250 °C": "self-limited growth, off the film's composition, with solid Si3N4 favoured; the precursor by itself deposits more if its residues can form MoN", "275 °C": "unlimited growth, off the film's composition, with solid Si3N4 favoured; the precursor by itself deposits more if its residues can form MoN", "300 °C": "unlimited growth, off the film's composition, with solid C favoured; the precursor by itself deposits more if its residues can form MoN", "325 to 500 °C": "no growth of Mo3Si; the precursor by itself deposits more if its residues can form MoN", "525 to 600 °C": "no growth of Mo3Si; the precursor by itself deposits more if its residues can form MoC", "625 to 650 °C": "no growth of Mo3Si"}, "rev-vdW-DF2, if a metal atom can join or leave the film with one halogen, as at a kink": {"50 to 225 °C": "no growth of Mo3Si, with solid Si3N4 favoured", "250 °C": "self-limited growth, off the film's composition, with solid Si3N4 favoured", "275 to 300 °C": "self-limited growth, off the film's composition, with solid Si3N4 favoured; the precursor by itself deposits more if its residues can form MoN", "325 to 425 °C": "unlimited growth, off the film's composition, with solid C favoured; the precursor by itself deposits more if its residues can form MoN", "450 to 650 °C": "unlimited growth, off the film's composition, with solid C favoured; the precursor by itself deposits more if its residues can form MoC"}}, "one_simulated_cycle": {"about": "Cycle 36 of rev-vdW-DF2's simulation at 275 °C, on each nm². Only the largest amounts are given.", "doses": [{"dose": "Mo((CH3)3CN)2(N(CH3)2)2", "gases_given_off_less_taken_up": {"H2(g)": 6.4, "CH3C(CH2)CH3(g)": 3.4, "CH3NCH2(g)": 2.0, "Mo((CH3)3CN)2(N(CH3)2)2(g)": -1.7, "HCN(g)": 1.4, "N2(g)": 0.45}, "left_after_its_purge": {"N*": 15, "Si*": 8.6, "C2*": 0.74}, "change_in_solids": {"MoSi2(s)": 1.7}}, {"dose": "SiH2Cl2", "gases_given_off_less_taken_up": {"SiH2Cl2(g)": -30000, "H2(g)": 30000, "SiCl2(g)": 30000, "SiHCl3(g)": 5.9, "HCN(g)": 1.5, "HCl(g)": 0.82, "N2(g)": 0.54}, "left_after_its_purge": {"N*": 13, "Si*": 12}, "change_in_solids": {}}]}, "simulated_window_up_to_400_°C": {"rev-vdW-DF2": "none", "r²SCAN+rVV10": "none", "optB88-vdW": "none", "RPBE": "none", "agreement": "No functional has one.", "rev-vdW-DF2, if every adsorbate crowds every other": "none", "rev-vdW-DF2, if a metal atom can join or leave the film with one halogen, as at a kink": "none", "self-limited growth, without the window's other conditions": {"rev-vdW-DF2": "250 to 300 °C", "r²SCAN+rVV10": "350 to 375 °C", "optB88-vdW": "none", "RPBE": "none"}}}